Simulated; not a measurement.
{"material": "monolayer PtSe₂ on PdBi₂", "family": "contacts to monolayer semiconductors", "design": {"channel": "PtSe2", "contact": "PdBi2", "face": null}, "system": "monolayer PtSe₂ on PdBi₂", "channel": "PtSe₂", "contact": "PdBi₂", "contact_structure": "β", "contact_face": "(001)", "method": "One unstrained sheet on a slab of the contact, relaxed in r²SCAN+rVV10 by our DFT code, with 0.1 eV of Gaussian smearing, from a structure that the learned potential PET-MAD had chosen and relaxed. The free sheet's HSE06 band edges, with spin–orbit shifts from r²SCAN in VASP, are placed by the electrostatic potential at the sheet's innermost atoms. The values are the cells' weighted mean.", "check_against_measurements": {"summary": "Against published spectra of 18 monolayers on clean conductors (such as those of Bruix et al.), hole barriers were 0.20 eV off (root mean square, and 0.64 at worst), and the change from one channel to another 0.13 eV off, while three monolayer transistors' electron barriers (Xing et al. and Liu et al.) were 0.16 to 0.63 eV under the calculated ones. The change from one contact to another is much less sure: in those spectra it was 0.23 eV off, no better than predicting no change (0.20), and in devices, mostly of thicker flakes that were calculated as one sheet, it was 0.34 eV off against 0.42, a gain that rests on one laboratory's series, with only 5 of 14 large calculated changes measured at half their size or more. One more measured contact gave no result, as its relaxation didn't settle. A later comparison, with one spectrum each of MoSSe, WSSe, PtTe₂, phosphorene, arsenene and PbI₂ (such as that of Sakano et al.), was worse: their hole barriers were 0.38 eV off (0.73 for phosphorene), and a change of channel 0.41 eV, against 0.73 for predicting none. Beyond those, only the dichalcogenides of Mo and W, PtSe₂, InSe and GaSe were compared. The other properties, the metallic compounds and most of the other contacts weren't.", "properties": {"electron barrier": {"bar": "missed, with an error of 0.23 eV in a change of contact in spectra, against 0.20 for predicting no change, though it met the bar in devices and, over all the spectra, for a change of channel", "least_change_taken_as_resolved": "0.45 eV"}, "hole barrier": {"bar": "missed, with an error of 0.23 eV in a change of contact in spectra, against 0.20 for predicting no change, though it met the bar in devices and, over all the spectra, for a change of channel", "least_change_taken_as_resolved": "0.45 eV"}}, "failed": {"a barrier's change between two contacts, against spectra": "an error in a change of 0.23 eV, against a bar of 0.40 and 0.20 for predicting no change, though it beat that against devices"}}, "limits": "This is an ideal, clean and static contact to an undoped sheet, unlike a metal that is evaporated straight onto one. The free sheet's edges are moved rigidly, which leaves out the contact's screening of the gap and the mixing of their states. Barriers read from transistors can be far lower. Only pure Fe, Co and Ni have spin, and no charge density wave is looked for, though a contact's free top layer can relax into one. The sheet can shift one thin slab's work function by up to about 0.3 eV.", "definitions": "The electron barrier is the sheet's conduction edge less the Fermi level, and the hole barrier the Fermi level less its valence edge. The spacing is between the two facing planes of atoms. The work of separation parts the two without letting either relax.", "free_sheet": {"structure": "1T", "lattice_A": [3.684, 3.684], "ionisation_energy_eV": 5.874, "electron_affinity_eV": 4.133}, "values": {"electron_barrier_eV": 0.569, "hole_barrier_eV": 1.172, "work_function_of_slab_underside_eV": 3.826, "vacuum_level_change_on_adding_sheet_eV": 0.852, "rigid_work_of_separation_J_per_m2": 0.413, "spacing_between_outer_planes_A": 3.181}, "cells": [{"contact_thickness": "2 layers", "contact_strains": [0.0032, -0.0346], "area_A2": 164.59, "weight": 0.546, "values": {"electron_barrier_eV": 0.581, "hole_barrier_eV": 1.161, "work_function_of_slab_underside_eV": 3.807, "vacuum_level_change_on_adding_sheet_eV": 0.887, "rigid_work_of_separation_J_per_m2": 0.4, "spacing_between_outer_planes_A": 3.214}, "largest_force_eV_per_A": 0.034, "structure_from_learned_potential": {"cell_A": [[-1.842, 9.572, 0.0], [-16.58, -3.191, 0.0], [0.0, 0.0, 30.344]], "symbols": ["Pt", "Se", "Se", "Pt", "Se", "Se", "Pt", "Se", "Se", "Pt", "Se", "Se", "Pt", "Se", "Se", "Pt", "Se", "Se", "Pt", "Se", "Se", "Pt", "Se", "Se", "Pt", "Se", "Se", "Pt", "Se", "Se", "Pt", "Se", "Se", "Pt", "Se", "Se", "Pt", "Se", "Se", "Pt", "Se", "Se", "Bi", "Bi", "Bi", "Bi", "Bi", "Bi", "Bi", "Bi", "Bi", "Bi", "Bi", "Bi", "Bi", "Bi", "Bi", "Pd", "Pd", "Pd", "Pd", "Pd", "Pd", "Pd", "Pd", "Pd", "Pd", "Pd", "Pd", "Pd", "Pd", "Pd", "Bi", "Bi", "Bi", "Bi", "Bi", "Bi", "Bi", "Bi", "Bi", "Bi", "Bi", "Bi", "Bi", "Bi", "Bi", "Bi", "Bi", "Bi", "Bi", "Bi", "Bi", "Bi", "Bi", "Bi", "Bi", "Bi", "Bi", "Bi", "Bi", "Bi", "Pd", "Pd", "Pd", "Pd", "Pd", "Pd", "Pd", "Pd", "Pd", "Pd", "Pd", "Pd", "Pd", "Pd", "Pd", "Bi", "Bi", "Bi", "Bi", "Bi", "Bi", "Bi", "Bi", "Bi", "Bi", "Bi", "Bi", "Bi", "Bi", "Bi"], "positions_A": [[-22.232, 4.773, 21.991], [-22.235, 6.897, 23.329], [-20.395, 5.821, 20.648], [-24.08, 7.966, 21.994], [-24.1, 10.091, 23.344], [-22.235, 9.026, 20.678], [-18.543, 4.752, 21.952], [-18.517, 6.88, 23.281], [-16.717, 5.798, 20.578], [-20.387, 7.948, 21.983], [-20.38, 10.077, 23.32], [-18.557, 8.996, 20.635], [-22.242, 11.145, 22.008], [-22.225, 13.284, 23.325], [-20.421, 12.18, 20.658], [-14.856, 4.744, 21.884], [-14.833, 6.869, 23.215], [-13.017, 5.809, 20.532], [-16.692, 7.933, 21.906], [-16.682, 10.06, 23.245], [-14.861, 9.001, 20.548], [-18.548, 11.128, 21.947], [-18.52, 13.266, 23.263], [-16.731, 12.176, 20.572], [-11.182, 4.759, 21.899], [-11.192, 6.887, 23.236], [-9.326, 5.841, 20.606], [-13.012, 7.942, 21.868], [-13.03, 10.06, 23.222], [-11.152, 9.034, 20.57], [-14.863, 11.127, 21.883], [-14.863, 13.254, 23.223], [-13.02, 12.209, 20.567], [-7.506, 4.778, 21.986], [-7.517, 6.912, 23.314], [-5.659, 5.833, 20.673], [-9.336, 7.966, 21.939], [-9.366, 10.084, 23.289], [-7.473, 9.045, 20.651], [-11.185, 11.148, 21.922], [-11.214, 13.271, 23.277], [-9.325, 12.239, 20.658], [-14.509, 3.862, 17.359], [-11.143, 4.484, 17.406], [-7.862, 5.097, 17.458], [-4.537, 5.779, 17.327], [-1.207, 6.45, 17.439], [-13.922, 0.651, 17.368], [-10.511, 1.27, 17.371], [-7.251, 1.896, 17.365], [-3.939, 2.559, 17.221], [-0.632, 3.23, 17.362], [-13.278, -2.549, 17.433], [-9.91, -1.93, 17.39], [-6.644, -1.322, 17.462], [-3.314, -0.65, 17.333], [0.016, 0.037, 17.488], [-15.899, 1.982, 15.609], [-12.475, 2.571, 15.654], [-9.187, 3.251, 15.612], [-6.001, 3.891, 15.581], [-2.488, 4.613, 15.581], [-15.263, -1.318, 15.631], [-11.939, -0.651, 15.664], [-8.526, -0.08, 15.616], [-5.385, 0.493, 15.602], [-1.843, 1.228, 15.594], [-16.535, 5.171, 15.622], [-13.124, 5.763, 15.626], [-9.733, 6.352, 15.616], [-6.627, 6.979, 15.599], [-3.072, 7.73, 15.606], [-14.497, 3.868, 13.849], [-11.156, 4.473, 13.814], [-7.876, 5.093, 13.729], [-4.542, 5.784, 13.847], [-1.203, 6.45, 13.746], [-13.898, 0.664, 13.861], [-10.535, 1.266, 13.855], [-7.257, 1.891, 13.818], [-3.933, 2.563, 13.898], [-0.606, 3.228, 13.811], [-13.276, -2.528, 13.823], [-9.93, -1.926, 13.835], [-6.649, -1.322, 13.73], [-3.317, -0.642, 13.857], [0.024, 0.038, 13.734], [-13.141, 5.744, 10.568], [-9.825, 6.382, 10.568], [-6.509, 7.02, 10.568], [-3.193, 7.658, 10.568], [-16.457, 5.105, 10.568], [-12.527, 2.553, 10.568], [-9.211, 3.191, 10.568], [-5.895, 3.829, 10.568], [-2.579, 4.467, 10.568], [-15.843, 1.914, 10.568], [-11.913, -0.638, 10.568], [-8.597, 0.0, 10.568], [-5.281, 0.638, 10.568], [-1.965, 1.276, 10.568], [-15.229, -1.276, 10.568], [-14.492, 3.829, 8.772], [-11.176, 4.467, 8.772], [-7.86, 5.105, 8.772], [-4.544, 5.744, 8.772], [-1.228, 6.382, 8.772], [-13.878, 0.638, 8.772], [-10.562, 1.276, 8.772], [-7.246, 1.914, 8.772], [-3.93, 2.553, 8.772], [-0.614, 3.191, 8.772], [-13.264, -2.553, 8.772], [-9.948, -1.914, 8.772], [-6.632, -1.276, 8.772], [-3.316, -0.638, 8.772], [0.0, 0.0, 8.772], [-13.141, 5.744, 7.0], [-9.825, 6.382, 7.0], [-6.509, 7.02, 7.0], [-3.193, 7.658, 7.0], [-16.457, 5.105, 7.0], [-12.527, 2.553, 7.0], [-9.211, 3.191, 7.0], [-5.895, 3.829, 7.0], [-2.579, 4.467, 7.0], [-15.843, 1.914, 7.0], [-11.913, -0.638, 7.0], [-8.597, 0.0, 7.0], [-5.281, 0.638, 7.0], [-1.965, 1.276, 7.0], [-15.229, -1.276, 7.0]]}, "structure_after_dft": {"cell_A": [[-1.842, 9.572, 0.0], [-16.58, -3.191, 0.0], [0.0, 0.0, 30.344]], "symbols": ["Pt", "Se", "Se", "Pt", "Se", "Se", "Pt", "Se", "Se", "Pt", "Se", "Se", "Pt", "Se", "Se", "Pt", "Se", "Se", "Pt", "Se", "Se", "Pt", "Se", "Se", "Pt", "Se", "Se", "Pt", "Se", "Se", "Pt", "Se", "Se", "Pt", "Se", "Se", "Pt", "Se", "Se", "Pt", "Se", "Se", "Bi", "Bi", "Bi", "Bi", "Bi", "Bi", "Bi", "Bi", "Bi", "Bi", "Bi", "Bi", "Bi", "Bi", "Bi", "Pd", "Pd", "Pd", "Pd", "Pd", "Pd", "Pd", "Pd", "Pd", "Pd", "Pd", "Pd", "Pd", "Pd", "Pd", "Bi", "Bi", "Bi", "Bi", "Bi", "Bi", "Bi", "Bi", "Bi", "Bi", "Bi", "Bi", "Bi", "Bi", "Bi", "Bi", "Bi", "Bi", "Bi", "Bi", "Bi", "Bi", "Bi", "Bi", "Bi", "Bi", "Bi", "Bi", "Bi", "Bi", "Pd", "Pd", "Pd", "Pd", "Pd", "Pd", "Pd", "Pd", "Pd", "Pd", "Pd", "Pd", "Pd", "Pd", "Pd", "Bi", "Bi", "Bi", "Bi", "Bi", "Bi", "Bi", "Bi", "Bi", "Bi", "Bi", "Bi", "Bi", "Bi", "Bi"], "positions_A": [[-22.231, 4.774, 21.884], [-22.234, 6.894, 23.223], [-20.389, 5.828, 20.544], [-24.082, 7.966, 21.894], [-24.1, 10.092, 23.238], [-22.238, 9.03, 20.587], [-18.543, 4.754, 21.858], [-18.521, 6.876, 23.186], [-16.709, 5.798, 20.489], [-20.388, 7.948, 21.884], [-20.39, 10.074, 23.224], [-18.553, 9.0, 20.544], [-22.245, 11.149, 21.906], [-22.227, 13.286, 23.222], [-20.418, 12.189, 20.556], [-14.858, 4.744, 21.811], [-14.836, 6.866, 23.139], [-13.017, 5.811, 20.464], [-16.692, 7.93, 21.826], [-16.692, 10.053, 23.168], [-14.854, 9.002, 20.486], [-18.554, 11.127, 21.864], [-18.529, 13.264, 23.177], [-16.73, 12.174, 20.506], [-11.182, 4.762, 21.826], [-11.176, 6.887, 23.158], [-9.332, 5.841, 20.515], [-13.008, 7.941, 21.805], [-13.025, 10.059, 23.156], [-11.157, 9.036, 20.501], [-14.866, 11.126, 21.824], [-14.862, 13.257, 23.153], [-13.028, 12.205, 20.506], [-7.508, 4.778, 21.884], [-7.502, 6.909, 23.211], [-5.662, 5.838, 20.567], [-9.332, 7.964, 21.849], [-9.354, 10.082, 23.199], [-7.477, 9.046, 20.547], [-11.185, 11.148, 21.85], [-11.204, 13.275, 23.192], [-9.337, 12.233, 20.56], [-14.478, 3.872, 17.32], [-11.187, 4.473, 17.343], [-7.871, 5.088, 17.331], [-4.525, 5.764, 17.294], [-1.189, 6.426, 17.303], [-13.869, 0.66, 17.327], [-10.558, 1.257, 17.332], [-7.253, 1.886, 17.268], [-3.938, 2.551, 17.238], [-0.61, 3.219, 17.268], [-13.242, -2.538, 17.367], [-9.951, -1.935, 17.347], [-6.666, -1.315, 17.318], [-3.33, -0.654, 17.293], [0.025, 0.024, 17.343], [-15.794, 1.956, 15.509], [-12.499, 2.572, 15.536], [-9.245, 3.218, 15.526], [-5.922, 3.868, 15.5], [-2.558, 4.511, 15.489], [-15.193, -1.269, 15.528], [-11.922, -0.634, 15.54], [-8.622, -0.055, 15.512], [-5.312, 0.554, 15.495], [-1.935, 1.242, 15.508], [-16.449, 5.175, 15.519], [-13.129, 5.77, 15.523], [-9.824, 6.344, 15.514], [-6.557, 6.982, 15.511], [-3.157, 7.702, 15.513], [-14.476, 3.867, 13.738], [-11.184, 4.463, 13.721], [-7.87, 5.087, 13.71], [-4.527, 5.767, 13.735], [-1.194, 6.428, 13.733], [-13.863, 0.66, 13.741], [-10.565, 1.264, 13.746], [-7.263, 1.89, 13.763], [-3.937, 2.546, 13.769], [-0.599, 3.214, 13.752], [-13.251, -2.526, 13.716], [-9.962, -1.933, 13.719], [-6.663, -1.318, 13.707], [-3.322, -0.652, 13.732], [0.023, 0.032, 13.71], [-13.141, 5.744, 10.744], [-9.825, 6.382, 10.744], [-6.509, 7.02, 10.744], [-3.193, 7.658, 10.744], [-16.457, 5.105, 10.744], [-12.527, 2.553, 10.744], [-9.211, 3.191, 10.744], [-5.895, 3.829, 10.744], [-2.579, 4.467, 10.744], [-15.843, 1.914, 10.744], [-11.913, -0.638, 10.744], [-8.597, 0.0, 10.744], [-5.281, 0.638, 10.744], [-1.965, 1.276, 10.744], [-15.229, -1.276, 10.744], [-14.492, 3.829, 8.951], [-11.176, 4.467, 8.951], [-7.86, 5.105, 8.951], [-4.544, 5.744, 8.951], [-1.228, 6.382, 8.951], [-13.878, 0.638, 8.951], [-10.562, 1.276, 8.951], [-7.246, 1.914, 8.951], [-3.93, 2.553, 8.951], [-0.614, 3.191, 8.951], [-13.264, -2.553, 8.951], [-9.948, -1.914, 8.951], [-6.632, -1.276, 8.951], [-3.316, -0.638, 8.951], [0.0, 0.0, 8.951], [-13.141, 5.744, 7.164], [-9.825, 6.382, 7.164], [-6.509, 7.02, 7.164], [-3.193, 7.658, 7.164], [-16.457, 5.105, 7.164], [-12.527, 2.553, 7.164], [-9.211, 3.191, 7.164], [-5.895, 3.829, 7.164], [-2.579, 4.467, 7.164], [-15.843, 1.914, 7.164], [-11.913, -0.638, 7.164], [-8.597, 0.0, 7.164], [-5.281, 0.638, 7.164], [-1.965, 1.276, 7.164], [-15.229, -1.276, 7.164]]}}, {"contact_thickness": "2 layers", "contact_strains": [0.0385, -0.0007], "area_A2": 176.35, "weight": 0.454, "values": {"electron_barrier_eV": 0.554, "hole_barrier_eV": 1.187, "work_function_of_slab_underside_eV": 3.849, "vacuum_level_change_on_adding_sheet_eV": 0.81, "rigid_work_of_separation_J_per_m2": 0.429, "spacing_between_outer_planes_A": 3.141}, "largest_force_eV_per_A": 0.024, "structure_from_learned_potential": {"cell_A": [[-11.053, 0.0, 0.0], [5.527, -15.954, 0.0], [0.0, 0.0, 29.81]], "symbols": ["Pt", "Se", "Se", "Pt", "Se", "Se", "Pt", "Se", "Se", "Pt", "Se", "Se", "Pt", "Se", "Se", "Pt", "Se", "Se", "Pt", "Se", "Se", "Pt", "Se", "Se", "Pt", "Se", "Se", "Pt", "Se", "Se", "Pt", "Se", "Se", "Pt", "Se", "Se", "Pt", "Se", "Se", "Pt", "Se", "Se", "Pt", "Se", "Se", "Bi", "Bi", "Bi", "Bi", "Bi", "Bi", "Bi", "Bi", "Bi", "Bi", "Bi", "Bi", "Bi", "Bi", "Bi", "Pd", "Pd", "Pd", "Pd", "Pd", "Pd", "Pd", "Pd", "Pd", "Pd", "Pd", "Pd", "Pd", "Pd", "Pd", "Bi", "Bi", "Bi", "Bi", "Bi", "Bi", "Bi", "Bi", "Bi", "Bi", "Bi", "Bi", "Bi", "Bi", "Bi", "Bi", "Bi", "Bi", "Bi", "Bi", "Bi", "Bi", "Bi", "Bi", "Bi", "Bi", "Bi", "Bi", "Bi", "Bi", "Pd", "Pd", "Pd", "Pd", "Pd", "Pd", "Pd", "Pd", "Pd", "Pd", "Pd", "Pd", "Pd", "Pd", "Pd", "Bi", "Bi", "Bi", "Bi", "Bi", "Bi", "Bi", "Bi", "Bi", "Bi", "Bi", "Bi", "Bi", "Bi", "Bi"], "positions_A": [[-10.045, -21.641, 21.476], [-10.048, -19.486, 22.775], [-8.21, -20.612, 20.13], [-11.89, -18.453, 21.415], [-11.871, -16.307, 22.714], [-10.057, -17.421, 20.06], [-13.711, -15.265, 21.363], [-13.702, -13.147, 22.707], [-11.868, -14.199, 20.031], [-15.542, -12.076, 21.375], [-15.557, -9.977, 22.765], [-13.699, -10.977, 20.078], [-6.356, -21.653, 21.46], [-6.361, -19.502, 22.76], [-4.521, -20.61, 20.109], [-8.201, -18.459, 21.403], [-8.182, -16.315, 22.7], [-6.361, -17.426, 20.047], [-10.024, -15.27, 21.352], [-10.01, -13.154, 22.693], [-8.175, -14.212, 20.016], [-11.858, -12.078, 21.377], [-11.859, -9.979, 22.761], [-10.012, -11.003, 20.062], [-13.711, -8.885, 21.458], [-13.724, -6.756, 22.81], [-11.868, -7.824, 20.148], [-2.673, -21.652, 21.453], [-2.682, -19.505, 22.768], [-0.837, -20.593, 20.122], [-4.516, -18.462, 21.404], [-4.502, -16.319, 22.707], [-2.683, -17.408, 20.056], [-6.336, -15.273, 21.348], [-6.329, -13.158, 22.692], [-4.492, -14.194, 20.02], [-8.169, -12.084, 21.36], [-8.175, -9.988, 22.746], [-6.321, -10.984, 20.06], [-10.02, -8.897, 21.434], [-10.036, -6.772, 22.79], [-8.18, -7.815, 20.116], [-6.339, -8.888, 21.437], [-6.365, -6.764, 22.802], [-4.495, -7.796, 20.151], [-6.726, -2.057, 16.973], [-3.297, -1.003, 16.928], [0.023, 0.011, 16.991], [-5.54, -5.314, 16.854], [-2.208, -4.226, 16.803], [1.055, -3.169, 16.942], [-4.516, -8.512, 16.896], [-1.092, -7.37, 16.868], [2.289, -6.329, 16.998], [-3.346, -11.641, 16.813], [-0.018, -10.572, 16.855], [3.2, -9.603, 17.037], [-2.238, -14.854, 16.944], [1.205, -13.825, 16.992], [4.533, -12.753, 17.02], [-7.794, -4.168, 15.285], [-4.551, -3.038, 15.287], [-1.046, -2.002, 15.225], [-6.766, -7.579, 15.286], [-3.318, -6.467, 15.198], [0.211, -5.351, 15.234], [-5.767, -10.566, 15.26], [-2.303, -9.419, 15.206], [1.186, -8.357, 15.286], [-4.462, -13.906, 15.227], [-0.973, -12.866, 15.296], [2.36, -11.786, 15.335], [-8.899, -1.032, 15.263], [-5.552, 0.044, 15.338], [3.448, -14.833, 15.285], [-6.693, -2.044, 13.551], [-3.318, -0.994, 13.582], [0.014, 0.027, 13.466], [-5.532, -5.282, 13.598], [-2.192, -4.225, 13.594], [1.1, -3.16, 13.515], [-4.558, -8.503, 13.523], [-1.057, -7.383, 13.524], [2.31, -6.338, 13.497], [-3.372, -11.644, 13.593], [-0.044, -10.594, 13.626], [3.172, -9.598, 13.506], [-2.21, -14.852, 13.56], [1.183, -13.819, 13.576], [4.459, -12.738, 13.503], [0.0, -15.954, 10.37], [3.316, -14.89, 10.37], [-4.421, -13.827, 10.37], [-4.421, -3.191, 10.37], [-1.105, -2.127, 10.37], [-8.843, -1.064, 10.37], [-3.316, -6.382, 10.37], [0.0, -5.318, 10.37], [-7.737, -4.254, 10.37], [-2.211, -9.572, 10.37], [1.105, -8.509, 10.37], [-6.632, -7.445, 10.37], [-1.105, -12.763, 10.37], [2.211, -11.7, 10.37], [-5.527, -10.636, 10.37], [-6.632, -2.127, 8.672], [-3.316, -1.064, 8.672], [0.0, 0.0, 8.672], [-5.527, -5.318, 8.672], [-2.211, -4.254, 8.672], [1.105, -3.191, 8.672], [-4.421, -8.509, 8.672], [-1.105, -7.445, 8.672], [2.211, -6.382, 8.672], [-3.316, -11.7, 8.672], [0.0, -10.636, 8.672], [3.316, -9.572, 8.672], [-2.211, -14.89, 8.672], [1.105, -13.827, 8.672], [4.421, -12.763, 8.672], [0.0, -15.954, 7.0], [3.316, -14.89, 7.0], [-4.421, -13.827, 7.0], [-4.421, -3.191, 7.0], [-1.105, -2.127, 7.0], [-8.843, -1.064, 7.0], [-3.316, -6.382, 7.0], [0.0, -5.318, 7.0], [-7.737, -4.254, 7.0], [-2.211, -9.572, 7.0], [1.105, -8.509, 7.0], [-6.632, -7.445, 7.0], [-1.105, -12.763, 7.0], [2.211, -11.7, 7.0], [-5.527, -10.636, 7.0]]}, "structure_after_dft": {"cell_A": [[-11.053, 0.0, 0.0], [5.527, -15.954, 0.0], [0.0, 0.0, 29.81]], "symbols": ["Pt", "Se", "Se", "Pt", "Se", "Se", "Pt", "Se", "Se", "Pt", "Se", "Se", "Pt", "Se", "Se", "Pt", "Se", "Se", "Pt", "Se", "Se", "Pt", "Se", "Se", "Pt", "Se", "Se", "Pt", "Se", "Se", "Pt", "Se", "Se", "Pt", "Se", "Se", "Pt", "Se", "Se", "Pt", "Se", "Se", "Pt", "Se", "Se", "Bi", "Bi", "Bi", "Bi", "Bi", "Bi", "Bi", "Bi", "Bi", "Bi", "Bi", "Bi", "Bi", "Bi", "Bi", "Pd", "Pd", "Pd", "Pd", "Pd", "Pd", "Pd", "Pd", "Pd", "Pd", "Pd", "Pd", "Pd", "Pd", "Pd", "Bi", "Bi", "Bi", "Bi", "Bi", "Bi", "Bi", "Bi", "Bi", "Bi", "Bi", "Bi", "Bi", "Bi", "Bi", "Bi", "Bi", "Bi", "Bi", "Bi", "Bi", "Bi", "Bi", "Bi", "Bi", "Bi", "Bi", "Bi", "Bi", "Bi", "Pd", "Pd", "Pd", "Pd", "Pd", "Pd", "Pd", "Pd", "Pd", "Pd", "Pd", "Pd", "Pd", "Pd", "Pd", "Bi", "Bi", "Bi", "Bi", "Bi", "Bi", "Bi", "Bi", "Bi", "Bi", "Bi", "Bi", "Bi", "Bi", "Bi"], "positions_A": [[-10.04, -21.66, 21.443], [-10.036, -19.494, 22.721], [-8.214, -20.638, 20.084], [-11.88, -18.47, 21.351], [-11.849, -16.319, 22.629], [-10.046, -17.442, 19.984], [-13.694, -15.283, 21.272], [-13.686, -13.172, 22.62], [-11.85, -14.203, 19.946], [-15.529, -12.092, 21.301], [-15.54, -10.006, 22.715], [-13.684, -10.983, 20.024], [-6.351, -21.674, 21.411], [-6.352, -19.516, 22.694], [-4.516, -20.643, 20.06], [-8.193, -18.477, 21.335], [-8.157, -16.325, 22.602], [-6.353, -17.462, 19.96], [-10.008, -15.283, 21.265], [-9.986, -13.179, 22.609], [-8.161, -14.219, 19.914], [-11.842, -12.091, 21.31], [-11.838, -10.003, 22.707], [-9.998, -11.008, 19.997], [-13.699, -8.903, 21.417], [-13.714, -6.776, 22.771], [-11.863, -7.844, 20.096], [-2.665, -21.674, 21.41], [-2.671, -19.517, 22.703], [-0.828, -20.622, 20.083], [-4.505, -18.484, 21.331], [-4.486, -16.331, 22.606], [-2.664, -17.439, 19.976], [-6.318, -15.294, 21.244], [-6.308, -13.189, 22.595], [-4.467, -14.201, 19.92], [-8.153, -12.103, 21.289], [-8.164, -10.018, 22.688], [-6.312, -10.99, 19.988], [-10.009, -8.915, 21.386], [-10.029, -6.791, 22.738], [-8.167, -7.841, 20.073], [-6.33, -8.909, 21.401], [-6.36, -6.784, 22.767], [-4.489, -7.816, 20.12], [-6.674, -2.137, 16.825], [-3.229, -0.998, 16.861], [0.032, 0.006, 16.935], [-5.587, -5.327, 16.803], [-2.148, -4.263, 16.8], [1.042, -3.182, 16.906], [-4.676, -8.468, 16.893], [-1.124, -7.445, 16.805], [2.231, -6.294, 17.016], [-3.278, -11.668, 16.81], [0.002, -10.635, 16.7], [3.212, -9.642, 16.923], [-2.232, -15.043, 16.94], [1.189, -13.797, 16.872], [4.731, -12.811, 17.015], [-7.928, -4.274, 15.156], [-4.386, -3.098, 15.188], [-0.987, -2.047, 15.141], [-6.902, -7.476, 15.174], [-3.359, -6.438, 15.152], [0.188, -5.339, 15.156], [-5.667, -10.606, 15.169], [-2.59, -9.354, 15.165], [1.239, -8.224, 15.219], [-4.308, -13.966, 15.151], [-1.169, -13.083, 15.225], [2.662, -11.926, 15.284], [-8.965, -1.107, 15.142], [-5.488, 0.018, 15.219], [3.487, -14.822, 15.192], [-6.653, -2.132, 13.509], [-3.268, -0.979, 13.496], [0.026, 0.019, 13.362], [-5.573, -5.316, 13.533], [-2.188, -4.233, 13.515], [1.077, -3.194, 13.369], [-4.659, -8.482, 13.42], [-1.136, -7.441, 13.497], [2.215, -6.357, 13.305], [-3.3, -11.688, 13.538], [-0.092, -10.607, 13.684], [3.157, -9.668, 13.492], [-2.201, -14.993, 13.395], [1.189, -13.76, 13.554], [4.599, -12.784, 13.375], [0.0, -15.954, 10.528], [3.316, -14.89, 10.528], [-4.421, -13.827, 10.528], [-4.421, -3.191, 10.528], [-1.105, -2.127, 10.528], [-8.843, -1.064, 10.528], [-3.316, -6.382, 10.528], [0.0, -5.318, 10.528], [-7.737, -4.254, 10.528], [-2.211, -9.572, 10.528], [1.105, -8.509, 10.528], [-6.632, -7.445, 10.528], [-1.105, -12.763, 10.528], [2.211, -11.7, 10.528], [-5.527, -10.636, 10.528], [-6.632, -2.127, 8.822], [-3.316, -1.064, 8.822], [0.0, 0.0, 8.822], [-5.527, -5.318, 8.822], [-2.211, -4.254, 8.822], [1.105, -3.191, 8.822], [-4.421, -8.509, 8.822], [-1.105, -7.445, 8.822], [2.211, -6.382, 8.822], [-3.316, -11.7, 8.822], [0.0, -10.636, 8.822], [3.316, -9.572, 8.822], [-2.211, -14.89, 8.822], [1.105, -13.827, 8.822], [4.421, -12.763, 8.822], [0.0, -15.954, 7.13], [3.316, -14.89, 7.13], [-4.421, -13.827, 7.13], [-4.421, -3.191, 7.13], [-1.105, -2.127, 7.13], [-8.843, -1.064, 7.13], [-3.316, -6.382, 7.13], [0.0, -5.318, 7.13], [-7.737, -4.254, 7.13], [-2.211, -9.572, 7.13], [1.105, -8.509, 7.13], [-6.632, -7.445, 7.13], [-1.105, -12.763, 7.13], [2.211, -11.7, 7.13], [-5.527, -10.636, 7.13]]}}], "notes_on_the_results": {"notes": ["in the first cell, the contact's top layer has distorted, by up to 0.10 Å, as in a charge density wave that fits this cell or by the sheet's pull, while the slab's bottom was held flat, so the barriers and the step in the vacuum level include any change that this makes in the contact", "in the second cell, the contact's top layer has distorted, by up to 0.51 Å, as in a charge density wave that fits this cell or by the sheet's pull, while the slab's bottom was held flat, so the barriers and the step in the vacuum level include any change that this makes in the contact"]}, "run_times": ["starting structure from the learned potential PET-MAD, 2 runs (132 to 135 atoms): 58 to 68 s each on 16 vCPUs (AMD EPYC).", "r²SCAN+rVV10 relaxation in our DFT code, 2 runs (132 to 135 atoms): 1,497 to 3,216 s each on 60 vCPUs (AMD EPYC).", "r²SCAN+rVV10 single point in our DFT code, 2 runs (132 to 135 atoms): 239 to 382 s each on 60 vCPUs (AMD EPYC).", "r²SCAN+rVV10 single points on the whole and its two parts in our DFT code (132 atoms): 225 s on 60 vCPUs (AMD EPYC).", "r²SCAN+rVV10 single points on the whole and its two parts in our DFT code (135 atoms): 516 s on 60 vCPUs (AMD EPYC)."]}